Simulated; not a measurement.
{"formula": "SrCo2(AsO4)2", "space_group": "P-1", "property": "surface energy and band edges", "of": {"face": "(0 1 -1)", "termination": "Co, with O at 0.09 Å, O at 0.86 Å, O at 0.97 Å, As at 1.20 Å and O at 2.17 Å beneath it as cut"}, "method": {"name": "r²SCAN+U (U = 2.3 eV on Co) on a slab", "program": "dft"}, "notes": ["The cut isn't flat, but goes round some atoms.", "The cut breaks 11.4 Co–O (2.01 to 2.04 Å) and 3.8 Sr–O (2.64 Å) bonds per nm², for the two new faces together.", "In the slab, the orbitals that have a U started from the crystal's own filling. The free atoms were slightly shaken. The outer ions' other fillings weren't searched, and one may lie lower.", "The slab is bare and stoichiometric. A learned potential (PET-OMat) chose its cut and starting positions, from which r²SCAN+U relaxed it.", "The remaining notes are on the crystal's structure and ground state.", "In our tests on oxides, the gap in r²SCAN with a U missed measured ones by 0.5 eV on average, and was about as often too wide as too narrow.", "r²SCAN+U can choose the wrong magnetic order, or give one to a crystal that really has none."], "caution": "Some of these results are doubtful; see the notes after them.", "values": {"surface_energy_J_per_m2": null, "ionisation_energy_eV": null, "electron_affinity_eV": null}, "structure": {"cell": {"a": 5.676, "b": 7.008, "c": 9.482, "alpha": 106.72, "beta": 106.86, "gamma": 98.77}, "sites": [["Sr", "2i", 0.1946, 0.2433, 0.4495], ["Co", "2i", 0.0835, 0.8011, 0.9427], ["Co", "2i", 0.3322, 0.2411, 0.8515], ["As", "2i", 0.1585, 0.6815, 0.2605], ["As", "2i", 0.4566, 0.7766, 0.7972], ["O", "2i", 0.0397, 0.319, 0.9148], ["O", "2i", 0.0526, 0.8416, 0.3841], ["O", "2i", 0.1009, 0.4418, 0.2642], ["O", "2i", 0.2487, 0.9309, 0.8078], ["O", "2i", 0.2383, 0.0757, 0.1341], ["O", "2i", 0.3802, 0.6282, 0.6108], ["O", "2i", 0.4134, 0.657, 0.9252], ["O", "2i", 0.4721, 0.7703, 0.2956]], "relaxed_in": "r²SCAN+U (U = 2.3 eV on Co)", "starting_structure": "a calculated one from the Materials Project", "slab": {"atoms": 104, "thickness_A": 12.7, "surface_cell": {"a": 9.47, "b": 11.35, "gamma": 78.7}}}, "ground_state": {"method": "r²SCAN+U", "program": "dft", "energy_above_hull_meV_per_atom": 0, "magnetic_order": "antiferromagnetic"}, "notes_on_the_results": {"notes": ["The slab, or the cell that it's set against, may not have kept the crystal's state of spins and orbitals. So its figures are unreliable, and none is given as a value."], "on_the_method": {"known_error": "None applies, since it gives no value."}}, "run_times": {"this_property": ["The learned potential PET-OMat, first guess at the structure, which DFT may not use (52 atoms): 24 s on 4 vCPUs (AMD EPYC).", "The learned potential PET-OMat, screening and relaxations of candidate slabs, 6 runs: from 7 s (at most 96 atoms) to 18 min (at most 200 atoms, 12 faces) on 16 vCPUs, summing to 27 min.", "r²SCAN+U relaxation in a fixed cell, 7 runs (spin-polarised): from 65 s (52 atoms, 18 k-points, 6 steps) to 31 min (156 atoms, 6 k-points, cell with vacuum, 7 steps) on 16 vCPUs, summing to 59 min.", "r²SCAN+U single point, 8 runs (spin-polarised): from 29 s (52 atoms, 24 k-points) to 3.0 min (104 atoms, 6 k-points, cell with vacuum) on 16 vCPUs, summing to 13 min.", "r²SCAN+U single point with band energies, 2 runs (spin-polarised): 17 s (52 atoms, 12 k-points, bands at 1 k-point) and 7.5 min (156 atoms, 6 k-points, bands at 17 k-points, cell with vacuum) on 16 vCPUs.", "HSE06 single point with band energies (52 atoms, 12 k-points, bands at 2 k-points, spin-polarised): 2.9 min on 32 vCPUs (AMD EPYC).", "HSE06 single point, out of memory (104 atoms, 4 k-points, spin-polarised, cell with vacuum): 89 s on 16 vCPUs (Intel Xeon).", "Together these used 30 vCPU-hours.", "These runs were for 3 cuts of its faces together."]}}